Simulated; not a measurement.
{"formula": "KLaGeS4", "space_group": "P2_1", "property": "Seebeck coefficient against doping and temperature", "of": {"carriers": "electrons"}, "method": {"name": "Boltzmann equation at a constant relaxation time, on r²SCAN's bands with spin–orbit coupling and without rVV10", "program": "The DFT code and BoltzTraP2 26.3.1", "known_error": "In our only tests with gaps over 1 eV in r²SCAN, on three oxides and TiCoSb, whose gaps reach 2.2 eV, it fell short of all 14 measured coefficients, typically by a third. Our checks add no k-points between the lines that a note describes, so a value can occasionally be off by several times what they show, above all where many bands cross near an edge, as in a supercell."}, "notes": ["Each mass is that of one parabolic band with as many electrons and the same conductivity or Seebeck coefficient.", "While one sign of carrier conducts, the coefficient depends on how the relaxation time changes with energy, and not on its length. The second set of values has scattering in proportion to the density of states, which in doped crystals missed measurements by more, nearly always falling short, and sometimes had the wrong sign.", "The highest power factor is sought among the dopings of 10¹⁷ to 10²¹ per cm³ that give the coefficient the carriers' own sign, and leave the Fermi level within 0.5 eV of the gap.", "Doping only moves the Fermi level in the static crystal's bands, which is crude at 10²¹ per cm³. Phonon drag and polarons are left out, and whether the crystal can be so doped or so heated isn't calculated.", "The remaining notes are on the crystal's structure and ground state.", "The gap in r²SCAN+rVV10 is typically 20 to 30% too narrow, by our tests."], "caution": "Some of these results are doubtful; see the notes after them.", "structure": {"cell": {"a": 6.664, "b": 6.704, "c": 8.609, "beta": 107.6}, "sites": [["K", "2a", 0.2311, 0, 0.4347], ["La", "2a", 0.2674, 0.0132, 0.9451], ["Ge", "2a", 0.2837, 0.4869, 0.1884], ["S", "2a", 0.0865, 0.4844, 0.3496], ["S", "2a", 0.0912, 0.4485, 0.9292], ["S", "2a", 0.481, 0.7438, 0.7661], ["S", "2a", 0.4853, 0.7549, 0.2217]], "relaxed_in": "r²SCAN+rVV10", "starting_structure": "a calculated one from the Materials Project"}, "values": {"net_doping_per_cm3": [1e+18, 1e+19, 1e+20, 1e+21], "seebeck_coefficient_microvolt_per_K": {"300 K": [-575, -378, -191, -54], "600 K": [-662, -464, -269, -87], "900 K": [-702, -504, -306, -114]}, "seebeck_coefficient_with_scattering_by_density_of_states_microvolt_per_K": {"300 K": [-520, -323, -136, -57], "600 K": [-616, -418, -226, -82], "900 K": [-670, -472, -276, -99]}, "seebeck_coefficient_by_axis_microvolt_per_K": {"best conducting": {"300 K": [-588, -391, -206, -64], "600 K": [-679, -480, -285, -96], "900 K": [-713, -515, -317, -119]}, "second": {"300 K": [-546, -348, null, null], "600 K": [null, null, null, null], "900 K": [null, null, null, null]}, "third": {"300 K": [null, null, null, null], "600 K": [null, null, null, null], "900 K": [null, null, null, null]}}, "conductivity_over_relaxation_time_1e18_per_ohm_m_s": {"300 K": [0.023, 0.23, 2.2, null], "600 K": [0.018, 0.18, 1.7, 13], "900 K": [0.015, 0.15, 1.5, 12]}, "conductivity_over_relaxation_time_by_axis_1e18_per_ohm_m_s": {"best conducting": {"300 K": [0.046, 0.46, 4.6, 39], "600 K": [0.041, 0.41, 4.1, 35], "900 K": [0.037, 0.37, 3.6, 32]}, "second": {"300 K": [0.02, 0.2, 1.8, null], "600 K": [null, null, null, null], "900 K": [null, null, null, null]}, "third": {"300 K": [null, null, null, null], "600 K": [null, null, null, null], "900 K": [null, null, null, null]}}, "fermi_level_above_the_conduction_band_bottom_eV": {"300 K": [-0.11, -0.05, 0.02, 0.14], "600 K": [-0.28, -0.16, -0.04, 0.14], "900 K": [-0.47, -0.29, -0.11, 0.12]}, "conductivity_mass_in_electron_masses": {"300 K": [1.2, 1.2, 1.3, null], "600 K": [1.6, 1.6, 1.6, 2.1], "900 K": [1.9, 1.9, 1.9, 2.3]}, "seebeck_mass_in_electron_masses": {"300 K": [1.9, 1.9, 1.9, 1.8], "600 K": [1.9, 1.9, 1.8, 1.5], "900 K": [1.7, 1.7, 1.7, 1.4]}, "highest_power_factor_over_relaxation_time_1e10_W_per_m_K2_s": {"300 K": null, "600 K": 16, "900 K": 20}, "doping_at_that_power_factor_per_cm3": {"300 K": null, "600 K": 3e+20, "900 K": 4e+20}, "seebeck_coefficient_at_that_power_factor_microvolt_per_K": {"300 K": null, "600 K": -173, "900 K": -184}, "gap_of_these_bands_eV": 2.75}, "ground_state": {"method": "r²SCAN+rVV10", "program": "dft", "energy_above_hull_meV_per_atom": 0, "magnetic_order": "none"}, "notes_on_the_results": {"notes": ["The bands have a gap of 2.75 eV, against a gap of 2.76 eV without spin–orbit coupling. r²SCAN puts empty f bands too low and filled ones too high, so these results would be unreliable if the narrow f bands of La lay near a band edge, which this calculation doesn't tell.", "Within 0.3 eV of their bottom, the conduction bands have minima at the zone-boundary point k = (0.5, 0, 0) (one valley). Here k is in the reciprocal axes of the conventional cell. Valleys with a barrier of under 15 meV between them count as one. Where two bands cross, the interpolation can make the crossing look like a valley.", "The sums count the calculated bands' states within 1.2 eV of the band edges, with BoltzTraP2's limit on the Fermi function's argument (fd._FD_XMAX) set to 60. For the second set, our script finds the mean squared velocity at each energy in bins of 0.005 meV, on up to eight randomly shifted k-meshes.", "BoltzTraP2 interpolated the bands from 2,298 k-points that symmetry leaves distinct, and misses further points near the edges by about 2 meV. The crystal's lattice planes lie up to 8.2 Å apart, so each k-point near a band edge was put on a line of 16 across the zone, at right angles to those planes. As a check, the sums were repeated with lines of half as many, and with a Fourier series that is smoother from one line to the next, each time with other random shifts. That changes the given tables of Seebeck coefficients and conductivities by 5% or less, with a coefficient's size taken as at least 86 μV/K and at most 500. Any that it changes by over 5%, or doesn't give, is null, as is an axis's coefficient wherever its conductivity is. So is any mass or power factor that rests on one, or itself changes by over 10%, or whose best doping isn't settled.", "The values without an axis are for grains of all orientations side by side. In so low a symmetry the axes are the conductivity's principal ones, which are found anew at each doping and temperature. It can conduct under 5% as well along the third as it does at best, so the coefficient there is of little use."]}, "run_times": {"this_property": ["r²SCAN single point (14 atoms, 24 k-points): 15 s on 4 vCPUs (AMD EPYC).", "r²SCAN single point (14 atoms, 120 k-points): 12 s on 16 vCPUs (AMD EPYC).", "r²SCAN single point with band energies, 2 runs (14 atoms, 24 k-points): 12 s (bands at 44 k-points) and 20 s (bands at 85 k-points) on 16 vCPUs (AMD EPYC).", "r²SCAN single point with band energies (14 atoms, 24 k-points, bands at 20 k-points): 21 s on 4 vCPUs (AMD EPYC).", "r²SCAN+SOC single point with band energies, 3 runs (14 atoms, 24 k-points): from 73 s (bands at 39 k-points) to 2.7 min (bands at 252 k-points) on 16 vCPUs (Intel Xeon), summing to 5.9 min.", "r²SCAN+SOC single point with band energies, 8 runs (14 atoms, 24 k-points): from 1.8 min (bands at 239 k-points) to 8.7 min (bands at 240 k-points) on 16 vCPUs (Intel Xeon), summing to 43 min.", "BoltzTraP2, band interpolation and Boltzmann transport, 3 runs (14 atoms, 46 bands): from 34 s (1,154 irreducible k-points) to 57 s (2,298 irreducible k-points) on 4 vCPUs, summing to 2.3 min.", "BoltzTraP2, band interpolation and search for valleys (14 atoms, 46 bands, 391 irreducible k-points): 2 s on 4 vCPUs (AMD EPYC).", "Together these used 13 vCPU-hours."]}}